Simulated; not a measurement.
{"formula": "Sr2YAgCu2O7", "space_group": "Ima2", "property": "altermagnetism and spin splitting", "method": {"name": "r²SCAN+U (U = 3 eV on Cu)", "program": "The DFT code and BoltzTraP2 26.3.1", "known_error": "Its classing of a given order agreed with a second analysis for all 137 antiferromagnets in our tests, and r²SCAN overstated the largest splitting by 40% in the one metal that we set against photoemission (Yang et al., arXiv:2405.12575)."}, "notes": ["These values belong to the calculated collinear order, which may well not be the real one, and another order would have others.", "The remaining notes are on the crystal's structure and ground state.", "r²SCAN+U can choose the wrong magnetic order, or give one to a crystal that really has none."], "caution": "The crystal's structure or ground state is in some doubt; see the notes after the results.", "structure": {"cell": {"a": 23.694, "b": 5.353, "c": 5.365}, "sites": [["Ag", "4b", 0.25, 0.0224, 0], ["Sr", "8c", 0.1492, 0.5004, 0.018], ["Y", "4a", 0, 0, 0.5132], ["Cu", "8c", 0.0719, 0.0004, 0.0139], ["O", "4b", 0.25, 0.0367, 0.5937], ["O", "8c", 0.0603, 0.2499, 0.7635], ["O", "8c", 0.0613, 0.7497, 0.2633], ["O", "8c", 0.1649, 0.0053, 0.0151]], "relaxed_in": "r²SCAN+U (U = 3 eV on Cu)", "starting_structure": "a calculated one from the Alexandria database"}, "values": {"is_altermagnet": true, "largest_spin_moment_within_a_sphere_μB": 0.56, "wave_type": "d", "mean_splitting_in_the_top_1_eV_of_filled_states_eV": 0.007, "mean_splitting_in_the_bottom_1_eV_of_empty_states_eV": 0.002, "largest_splitting_in_those_filled_states_eV": 0.059, "largest_spin_polarisation_of_a_current_percent": null, "is_clearly_below_other_sorts_of_order": false, "best_other_order_less_best_altermagnet_meV_per_magnetic_atom": -1.1}, "ground_state": {"method": "r²SCAN+U", "program": "dft", "energy_above_hull_meV_per_atom": 66, "magnetic_order": "antiferromagnetic"}, "notes_on_the_results": {"notes": ["In the calculated order, spins are opposed in all of the Cu–Cu pairs at 3.41 Å and in all at 3.79 Å. The real crystal's pattern can be another.", "It is an altermagnet, of d-wave type. No translation or inversion takes one spin's atoms to the other's, but a twofold rotation does. So the two spins' bands are split, with a sign that changes across two surfaces through Γ. Of the orders that were searched, the best that isn't an altermagnet lies 42 meV per Cu higher. That compares the best order of each sort on the structure and k-points of the search's rougher runs, and so leaves out what each gains by relaxing. An order that alternates from cell to cell is no altermagnet. For each of the 4 distinct ways to double the cell, the one that is most like this order was also run, with no atom moved from this order's own relaxed structure. The lowest of those, which alternates across the (100) planes, lies within 4 meV per Cu of it, which is too close to rank. The energy that is given for the best other order counts the lowest of the doubled cells too.", "The splittings leave out spin–orbit coupling, and are between each band and the same band of the other spin at its k-point. A mean splitting is over a mesh of 251 k-points that is skewed to keep off the planes where symmetry allows no splitting. The largest splitting found in the top 1 eV of the filled states is 0.059 eV, between −0.80 and −0.74 eV from the Fermi level, at a point near k = (1, 0.42, 0.42). Bands are paired in order of energy, which understates a splitting where they cross. By BoltzTraP2, at 300 K and with one relaxation time for both spins, a current is polarised by 0% at most, which is less than the k-mesh resolves. Here k is in the reciprocal axes of the conventional cell.", "The remaining notes are on the crystal's structure and ground state.", "The crystal comes out as a metal with its U, which suits insulators: a U favours moments, and an order of charges or orbitals that would open a gap can be missed."]}, "run_times": {"this_property": ["r²SCAN+U single point with band energies (26 atoms, 243 k-points, bands at 125 k-points, spin-polarised): 2.7 min on 16 vCPUs (AMD EPYC).", "BoltzTraP2, band interpolation and Boltzmann transport for one spin (26 atoms, 6 bands, 184 irreducible k-points): 2 s on 16 vCPUs (AMD EPYC).", "r²SCAN+U single point, 5 runs (spin-polarised): from 2.3 min (26 atoms, 200 k-points) to 7.9 min (52 atoms, 100 k-points) on 16 vCPUs, summing to 21 min.", "Together these used 6.3 vCPU-hours."]}}